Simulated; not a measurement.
{"material": "amorphous SiO₂/largely crystalline HfO₂ with an oxide layer of 75% Be and 25% Y", "family": "dipole layers between amorphous silica and largely crystalline hafnia", "design": {"dopant": "Be", "codopant": "Y", "share": 25}, "added_cations_1e14_per_cm2": {"Be": 5.44, "Y": 1.81}, "method": "Learned potentials made this structure. NEP89 quenched the two films, and PET-MAD relaxed them, and then, with every mass set to 25 u, melted the middle of the stack at 5000 K, held it at 3200 K for 4.5 ps, cooled it to 1400 K in 9 ps and then to 100 K, and relaxed it. r²SCAN at 500 eV (PAW, Γ point, dipole correction) then relaxed it for up to 12 steps, towards 0.12 eV/Å. Atoms tagged 0 stayed where the potentials put them, and those tagged 2 moved as one body. The undoped stacks' and crystalline oxides' values were calculated beforehand in the DFT code, with the same PAW files. A threshold shift is the vacuum step of a blank, which is the same stack with a layer of HfO₂, less this stack's.", "check_against_measurements": "This method missed its check: for six elements, differences between mean shifts were 0.32 V off, where 0.25 was allowed and predicting no change gives 0.44. That supports a large change's direction, and not its size. The other quantities are unchecked. No measured shift was compared for Be. Measured with Y alone, in other stacks: −0.14 V for 0.1 nm of its oxide, and −0.22 V for 0.7 nm (Zheng et al., IEEE Transactions on Electron Devices, 2022).", "limits": "There is no silicon channel, gate metal or fixed charge, and the layer was put at the interface by hand. The potentials have no explicit long-range electrostatics. PET-MAD's energies favour large dipoles more than r²SCAN's do, so it probably exaggerates differences between layers. The slab's free faces can set its gap. The melt's height is fixed by an assumed volume for each oxide, which the added thickness mostly repeats.", "note": "This is one small glass. Its step scatters from glass to glass by 0.6 to 1.2 V, depending on the layer, so only the mean of many is a prediction. A state's shares are as the DFT code divides it among the atoms, and another division would give other shares.", "zero_of_the_shifts": "The blank only adds HfO₂ to HfO₂, which should shift nothing, yet its vacuum step lies 0.26 ± 0.05 V from that of the stack with no layer, for an unknown cause. So the zero of these shifts is unsure by about that much, and those from the blank were mostly more negative than the measured ones. This layer's mean shift is negative from the blank and positive from the stack with no layer, so the calculation doesn't show which way it moves a threshold.", "threshold_shift_of_all_cells_V": {"mean": -0.084, "standard_error": 0.073, "cells": 128, "mean_from_the_stack_with_no_layer": 0.18}, "r2SCAN": {"vacuum_step_hafnia_less_silica_eV": -0.203, "slab_gap_eV": 4.255, "highest_filled_state_shares": {"O": 0.94, "Si": 0.0, "Hf": 0.06, "Y": 0.0, "Be": 0.0}, "lowest_empty_state_shares": {"O": 0.67, "Si": 0.22, "Hf": 0.05, "Y": 0.04, "Be": 0.01}, "threshold_shift_V": -1.424, "largest_force_left_eV_per_angstrom": 0.1, "dopants": {"Be": {"effective_coordination_number": 3.49, "oxygen_bond_angstrom": 1.604, "share_of_its_oxygens_on_Si": 0.25, "share_of_its_oxygens_on_Hf": 0.75}, "Y": {"effective_coordination_number": 5.07, "oxygen_bond_angstrom": 2.228, "share_of_its_oxygens_on_Si": 0.83, "share_of_its_oxygens_on_Hf": 0.5}}, "Si_O_Si_bridges": 39, "oxygens_on_one_Si": 18, "O_O_bonds": 0}, "structure_from_the_learned_potentials": {"cell_angstrom": [10.5, 10.5, 28.0], "elements": "O O O Si O Si Si Si O O O O O O Si O Si Si O O O O O O Si O Si O O Si Si Si O Si O O O Si Si O O O O O O O O Si O O O Si O Si O O O O O O Si O Si O Si O Si O Si O Si O O O O O O O Hf O O O O O O Hf Hf Hf O Hf O Hf O O Hf O O O O O O O O O O Hf O O Hf O O O O Hf O Hf Hf O O O O Hf O Hf O O Hf O O O Hf Hf O O Hf Hf Hf Hf O Hf Hf O O Hf O Y Be Y Be O O Be O Be O Be O O O Be O", "tags": "10100011111111100111100011000101010111110011101110101110000000100111000011211211212212221111122212121121122211221111222221211221111121222221222111111111111111111", "positions_angstrom": [[4.59, 7.218, 11.331], [4.009, 0.845, 5.745], [2.092, 1.759, 12.595], [4.506, 9.771, 5.86], [3.148, 3.468, 6.213], [2.521, 4.906, 6.809], [3.697, 4.794, 9.686], [9.188, 2.976, 9.245], [3.929, 10.347, 12.962], [0.289, 6.719, 16.884], [8.886, 4.596, 14.844], [8.048, 9.542, 14.488], [2.755, 5.426, 10.903], [7.424, 9.395, 12.074], [1.516, 6.688, 15.812], [4.399, 2.02, 8.105], [7.486, 9.611, 6.052], [4.213, 1.888, 9.717], [5.411, 8.759, 14.565], [3.367, 0.739, 10.458], [7.993, 0.835, 10.504], [7.993, 0.663, 5.91], [10.472, 0.589, 6.295], [8.596, 8.468, 5.637], [7.604, 9.774, 10.533], [7.191, 6.612, 11.006], [9.773, 7.464, 6.193], [3.448, 8.718, 5.149], [9.188, 4.302, 8.323], [2.775, 0.391, 11.987], [3.411, 1.947, 6.808], [7.757, 6.114, 12.489], [0.634, 7.739, 5.304], [10.116, 5.053, 13.89], [2.069, 1.305, 7.466], [9.988, 8.467, 12.641], [1.557, 9.879, 11.771], [8.905, 0.281, 15.16], [3.321, 6.515, 12.095], [7.97, 3.315, 10.297], [2.666, 6.396, 6.101], [0.243, 10.16, 8.69], [8.704, 8.895, 9.764], [3.311, 3.243, 10.044], [0.445, 3.71, 13.41], [9.349, 5.873, 6.12], [6.099, 9.706, 9.843], [0.835, 8.432, 11.816], [0.591, 7.997, 10.241], [8.902, 1.745, 8.189], [5.623, 2.073, 10.437], [9.834, 4.478, 6.834], [5.235, 5.141, 9.946], [7.144, 2.122, 10.972], [0.058, 2.825, 10.05], [1.863, 9.152, 6.989], [10.144, 7.732, 7.77], [6.03, 9.548, 5.279], [9.42, 3.087, 6.029], [0.948, 4.583, 6.983], [9.185, 1.55, 6.588], [3.348, 5.159, 8.166], [5.741, 6.665, 10.278], [7.209, 9.273, 7.614], [2.166, 7.961, 5.875], [6.851, 4.853, 12.925], [10.171, 8.685, 9.106], [9.358, 5.625, 12.518], [1.078, 0.036, 7.351], [4.611, 9.432, 7.458], [5.838, 8.989, 8.412], [5.655, 7.423, 8.801], [8.473, 8.219, 18.388], [3.754, 5.674, 13.416], [1.652, 4.288, 22.798], [3.04, 3.12, 15.027], [0.238, 7.809, 19.288], [4.091, 0.779, 22.848], [3.7, 9.489, 15.411], [5.835, 4.61, 19.157], [1.688, 2.542, 20.842], [5.006, 0.864, 15.353], [1.651, 0.788, 22.795], [6.904, 7.783, 22.799], [4.0, 0.683, 19.358], [5.529, 4.282, 21.325], [0.281, 4.285, 21.323], [8.197, 6.031, 22.423], [1.5, 2.222, 18.11], [6.241, 1.791, 16.799], [5.765, 7.338, 19.057], [9.716, 6.35, 18.454], [9.375, 10.396, 16.649], [4.094, 4.281, 22.849], [5.529, 0.78, 21.326], [9.342, 0.784, 22.851], [10.114, 0.778, 14.223], [1.69, 9.533, 20.841], [7.686, 5.664, 18.011], [9.345, 4.283, 22.849], [2.495, 0.7, 15.492], [6.984, 7.592, 16.248], [9.66, 2.536, 21.033], [6.697, 0.2, 17.806], [7.714, 2.933, 17.71], [8.195, 9.531, 22.424], [9.665, 9.536, 21.035], [4.412, 2.531, 21.036], [6.616, 8.762, 17.839], [4.397, 9.18, 17.267], [6.939, 6.034, 20.84], [9.663, 6.034, 21.03], [10.189, 4.416, 18.949], [10.087, 9.606, 18.352], [2.746, 5.717, 16.408], [1.141, 2.014, 14.686], [8.194, 2.533, 22.426], [4.414, 9.53, 21.033], [6.94, 9.528, 20.842], [6.904, 4.285, 22.796], [1.653, 7.782, 22.792], [7.458, 3.405, 14.144], [1.69, 6.03, 20.837], [10.078, 2.596, 18.023], [10.468, 2.706, 16.105], [4.414, 6.031, 21.033], [0.278, 0.787, 21.326], [10.024, 0.876, 19.204], [1.487, 9.748, 17.864], [4.344, 2.423, 17.238], [3.06, 9.436, 18.906], [3.17, 2.474, 18.95], [9.345, 7.781, 22.845], [7.052, 2.076, 12.596], [0.281, 7.782, 21.321], [5.532, 7.78, 21.326], [2.945, 6.03, 22.421], [2.944, 2.533, 22.424], [4.094, 7.78, 22.849], [4.03, 5.934, 18.374], [2.945, 9.53, 22.423], [6.937, 2.532, 20.843], [6.901, 0.782, 22.796], [4.128, 4.746, 15.165], [7.704, 1.48, 15.192], [6.066, 0.069, 13.508], [6.721, 6.189, 16.793], [1.4, 3.454, 11.458], [3.687, 1.803, 15.776], [2.036, 7.43, 12.353], [2.277, 8.058, 15.398], [6.86, 8.107, 14.761], [5.879, 3.544, 15.235], [6.659, 6.018, 19.306], [0.754, 6.009, 14.52], [7.104, 4.167, 18.321], [3.1, 7.489, 19.012], [5.282, 5.654, 16.67], [7.651, 7.321, 13.566], [8.525, 8.69, 13.101], [3.159, 4.427, 19.124]]}, "structure_after_r2SCAN": {"cell_angstrom": [10.5, 10.5, 28.0], "elements": "O O O Si O Si Si Si O O O O O O Si O Si Si O O O O O O Si O Si O O Si Si Si O Si O O O Si Si O O O O O O O O Si O O O Si O Si O O O O O O Si O Si O Si O Si O Si O Si O O O O O O O Hf O O O O O O Hf Hf Hf O Hf O Hf O O Hf O O O O O O O O O O Hf O O Hf O O O O Hf O Hf Hf O O O O Hf O Hf O O Hf O O O Hf Hf O O Hf Hf Hf Hf O Hf Hf O O Hf O Y Be Y Be O O Be O Be O Be O O O Be O", "tags": "10100011111111100111100011000101010111110011101110101110000000100111000011211211212212221111122212121121122211221111222221211221111121222221222111111111111111111", "positions_angstrom": [[4.573, 7.256, 11.294], [4.009, 0.845, 5.745], [2.005, 1.802, 12.496], [4.506, 9.771, 5.86], [3.148, 3.468, 6.213], [2.521, 4.906, 6.809], [3.688, 4.811, 9.689], [9.157, 2.979, 9.24], [3.819, 10.38, 12.894], [0.164, 6.786, 16.698], [8.808, 4.725, 14.765], [7.952, 9.589, 14.409], [2.723, 5.484, 10.852], [7.394, 9.434, 12.026], [1.43, 6.744, 15.678], [4.399, 2.02, 8.105], [7.486, 9.611, 6.052], [4.174, 1.9, 9.708], [5.331, 8.819, 14.422], [3.305, 0.744, 10.394], [7.97, 0.875, 10.464], [7.993, 0.663, 5.91], [10.472, 0.589, 6.295], [8.596, 8.468, 5.637], [7.592, 9.813, 10.498], [7.186, 6.659, 10.944], [9.773, 7.464, 6.193], [3.448, 8.718, 5.149], [9.188, 4.302, 8.323], [2.675, 0.426, 11.91], [3.411, 1.947, 6.808], [7.726, 6.15, 12.423], [0.634, 7.739, 5.304], [10.05, 5.108, 13.799], [2.069, 1.305, 7.466], [9.946, 8.49, 12.629], [1.453, 9.927, 11.67], [8.808, 0.342, 15.037], [3.287, 6.572, 12.039], [7.91, 3.345, 10.239], [2.666, 6.396, 6.101], [0.243, 10.16, 8.69], [8.684, 8.928, 9.731], [3.296, 3.266, 10.045], [0.322, 3.728, 13.334], [9.349, 5.873, 6.12], [6.082, 9.742, 9.816], [0.781, 8.462, 11.787], [0.542, 7.966, 10.228], [8.902, 1.745, 8.189], [5.576, 2.05, 10.448], [9.834, 4.478, 6.834], [5.224, 5.145, 9.961], [7.108, 2.152, 10.938], [0.016, 2.819, 10.051], [1.863, 9.152, 6.989], [10.144, 7.732, 7.77], [6.03, 9.548, 5.279], [9.42, 3.087, 6.029], [0.948, 4.583, 6.983], [9.185, 1.55, 6.588], [3.348, 5.159, 8.166], [5.725, 6.676, 10.266], [7.209, 9.273, 7.614], [2.166, 7.961, 5.875], [6.827, 4.871, 12.807], [10.151, 8.691, 9.1], [9.325, 5.679, 12.417], [1.078, 0.036, 7.351], [4.611, 9.432, 7.458], [5.838, 8.989, 8.412], [5.655, 7.423, 8.801], [8.366, 8.292, 18.228], [3.707, 5.71, 13.34], [1.516, 4.358, 22.598], [2.917, 3.161, 14.874], [0.133, 7.855, 19.096], [3.955, 0.848, 22.648], [3.606, 9.547, 15.265], [5.707, 4.684, 18.967], [1.551, 2.611, 20.641], [4.904, 0.94, 15.204], [1.515, 0.857, 22.594], [6.768, 7.852, 22.599], [3.885, 0.769, 19.166], [5.392, 4.352, 21.125], [0.144, 4.354, 21.122], [8.061, 6.101, 22.222], [1.372, 2.335, 17.905], [6.114, 1.864, 16.663], [5.645, 7.408, 18.887], [9.595, 6.412, 18.279], [9.285, 10.492, 16.526], [3.958, 4.35, 22.649], [5.392, 0.85, 21.126], [9.205, 0.853, 22.65], [10.018, 0.804, 14.082], [1.553, 9.602, 20.64], [7.559, 5.739, 17.85], [9.208, 4.352, 22.648], [2.397, 0.746, 15.38], [6.862, 7.679, 16.131], [9.524, 2.605, 20.832], [6.596, 0.287, 17.66], [7.593, 3.021, 17.54], [8.059, 9.6, 22.224], [9.529, 9.606, 20.835], [4.276, 2.6, 20.835], [6.51, 8.849, 17.718], [4.307, 9.252, 17.113], [6.802, 6.103, 20.639], [9.527, 6.103, 20.829], [10.063, 4.478, 18.772], [9.996, 9.66, 18.197], [2.636, 5.767, 16.293], [1.027, 2.043, 14.594], [8.058, 2.602, 22.225], [4.277, 9.599, 20.832], [6.804, 9.597, 20.641], [6.767, 4.354, 22.595], [1.517, 7.851, 22.592], [7.415, 3.469, 14.086], [1.553, 6.099, 20.636], [9.939, 2.654, 17.867], [10.294, 2.75, 15.941], [4.278, 6.1, 20.832], [0.141, 0.856, 21.125], [9.946, 0.937, 19.029], [1.385, 9.808, 17.686], [4.221, 2.523, 17.065], [2.949, 9.512, 18.738], [3.028, 2.556, 18.781], [9.209, 7.85, 22.645], [7.028, 2.129, 12.55], [0.144, 7.852, 21.12], [5.396, 7.85, 21.125], [2.808, 6.1, 22.221], [2.807, 2.602, 22.224], [3.957, 7.85, 22.649], [3.904, 6.01, 18.238], [2.809, 9.599, 22.223], [6.801, 2.601, 20.642], [6.764, 0.851, 22.595], [4.029, 4.764, 15.08], [7.61, 1.533, 15.081], [5.978, 0.135, 13.405], [6.601, 6.271, 16.644], [1.34, 3.53, 11.427], [3.58, 1.853, 15.623], [2.027, 7.509, 12.307], [2.185, 8.113, 15.265], [6.769, 8.17, 14.65], [5.796, 3.606, 15.104], [6.526, 6.09, 19.12], [0.734, 6.04, 14.366], [6.983, 4.253, 18.147], [2.988, 7.571, 18.859], [5.171, 5.729, 16.53], [7.589, 7.352, 13.496], [8.469, 8.725, 13.055], [3.027, 4.499, 18.965]]}, "run_times": ["melt and quench of 2 cells with the learned potential PET-MAD, 64 runs (161 atoms): 2,073 to 7,025 s each on 4 vCPUs (AMD EPYC, Intel Xeon).", "r²SCAN relaxation, 128 runs (161 atoms): 112 to 794 s each on 16 vCPUs (AMD EPYC, Intel Xeon).", "HSE06 single point, 4 runs (161 atoms): 350 to 705 s each on 16 vCPUs (AMD EPYC, Intel Xeon)."]}